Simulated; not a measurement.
{"formula": "LaIr2", "space_group": "Fd-3m", "property": "surface energy and work function", "of": {"face": "(1 0 0)", "termination": "half a plane of La, with 2 Ir at 0.96 Å beneath it as cut"}, "method": {"name": "r²SCAN on a slab", "program": "dft", "known_error": "In our r²SCAN tests, work functions were 0.2 eV too low on average and up to 0.7 (37 faces of 16 crystals), and five elements' mean surface energies within 21% of measurement; compounds' are untested."}, "notes": ["The surface stress is rough: in our test on one face of a metal, it went from 0.8 to 1.9 N/m with the mesh and the thickness.", "The cut leaves half of one plane on each side, and a face that ends in a whole plane can have very different values.", "The cut breaks 33.7 La–Ir (3.19 Å), 13.5 Ir–Ir (2.72 Å) and 6.7 La–La (3.34 Å) bonds per nm², for the two new faces together.", "The slab is bare and stoichiometric. A learned potential (PET-OMat) chose its cut and starting positions, from which r²SCAN relaxed it. A reconstruction may have been missed, and no other thickness was tried.", "The values leave out spin–orbit coupling."], "caution": "The crystal's structure or ground state is in some doubt; see the notes after the results.", "structure": {"origin_choice": 2, "cell": {"a": 7.702}, "sites": [["La", "8a", 0.125, 0.125, 0.125], ["Ir", "16d", 0.5, 0.5, 0.5]], "relaxed_in": "r²SCAN", "starting_structure": "a measured one from the Crystallography Open Database", "slab": {"atoms": 48, "thickness_A": 15.4, "surface_cell": {"a": 7.7, "b": 7.7, "gamma": 90.0}}}, "values": {"surface_energy_J_per_m2": 1.77, "work_function_eV": 3.4, "tensile_surface_stress_averaged_over_directions_N_per_m": 1.7, "outer_atoms_move_out_from_slab_middle_A": {"La": -0.2}}, "ground_state": {"method": "r²SCAN", "program": "dft", "energy_above_hull_meV_per_atom": 0, "magnetic_order": "none"}, "notes_on_the_results": {"notes": ["Another cut of this face gives 1.86 J/m², as the mean of its two sides.", "Another cut of this face gives 1.79 J/m².", "The remaining notes are on the crystal's structure and ground state.", "Spin–orbit coupling takes the ground state's density of states at the Fermi level from 0.31 to 0.56 per eV per atom. So large a change may come from a sharp peak, and is then unreliable."]}, "run_times": {"this_property": ["The learned potential PET-OMat, first guess at the structure, which DFT may not use (6 atoms): 8 s on 4 vCPUs (AMD EPYC).", "The learned potential PET-OMat, screening and relaxations of candidate slabs, 3 runs (at most 112 atoms): from 37 s (1 face) to 2.1 min (7 faces) on 16 vCPUs (AMD EPYC), summing to 3.4 min.", "r²SCAN relaxation in a fixed cell, 7 runs (cell with vacuum): from 26 s (18 atoms, 49 k-points, 5 steps) to 1.7 min (48 atoms, 25 k-points, 6 steps) on 16 vCPUs (AMD EPYC), summing to 8.0 min.", "r²SCAN single point, 10 runs: from 17 s (18 atoms, 100 k-points, cell with vacuum) to 1.8 min (30 atoms, 80 k-points, cell with vacuum) on 16 vCPUs (AMD EPYC), summing to 9.4 min.", "r²SCAN single point, 3 runs (6 atoms): from 37 s (1,700 k-points) to 58 s (1,920 k-points) on 4 vCPUs (AMD EPYC), summing to 2.3 min.", "Together these used 5.7 vCPU-hours.", "These runs were for 7 cuts of its faces together."]}}